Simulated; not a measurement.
{"formula": "LaAu2GaGe", "space_group": "P4/nmm", "property": "band gap", "method": {"name": "HSE06, without phonons or spin–orbit coupling", "program": "dft", "known_error": "In our tests HSE06 closed several narrow gaps, of up to 0.3 eV, and an optical one of 0.75 eV. A zero can also be false where the real crystal has a lower symmetry."}, "values": {"band_gap_eV": 0.0, "band_gap_with_spin_orbit_eV": null}, "structure": {"origin_choice": 2, "cell": {"a": 4.427, "c": 10.626}, "sites": [["La", "2c", 0.25, 0.25, 0.2448], ["Au", "2a", 0.75, 0.25, 0], ["Au", "2c", 0.25, 0.25, 0.6267], ["Ga", "2b", 0.75, 0.25, 0.5], ["Ge", "2c", 0.25, 0.25, 0.8634]], "relaxed_in": "r²SCAN", "starting_structure": "a calculated one from the Open Quantum Materials Database"}, "ground_state": {"method": "r²SCAN", "program": "dft", "energy_above_hull_meV_per_atom": 0, "band_gap_eV": 0.0, "band_gap_with_spin_orbit_eV": 0.0, "magnetic_order": "none"}, "notes_on_the_results": {"notes": ["HSE06 with spin–orbit coupling wasn't run, since so plain a metal would have no gap with it either."]}, "run_times": {"this_property": ["HSE06 single point with band energies (10 atoms, 72 k-points, bands at 8 k-points): 28 s on 16 vCPUs (AMD EPYC)."]}}